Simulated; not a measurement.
{"formula": "Y2(SO4)3", "space_group": "C2/c", "property": "relaxed structure and formation energy", "method": {"name": "r²SCAN", "program": "dft", "known_error": "On oxides and halides in our tests, it missed measured formation enthalpies by 0.07 eV per atom and volumes by 1% on average. Its competing phases and elements may have used any of our builds. Put on one zero, their energies agreed within 0.13 meV per atom in nine of ten, but about one magnetic run in fifty ended in another state."}, "notes": ["A learned potential took the relaxation's first steps, and DFT finished it. No distortion of lower symmetry was looked for, except any that an order of spins or orbitals brings, so the crystal may be unstable against one.", "The hull is built from a list of measured and predicted phases of these elements, in the same method. Most of those were relaxed by a learned potential and then loosely by DFT, which in a few left the potential's cell as it was.", "In our tests the cohesive energies of 22 transition metals missed by 0.4 eV per atom on average, and a compound carries its elements' errors in proportion.", "A label such as S1 counts that element's sites, in the structure's order.", "The gap in r²SCAN is typically 20 to 30% too narrow, by our tests."], "structure": {"cell": {"a": 21.26, "b": 6.555, "c": 6.863, "beta": 110.02}, "sites": [["Y", "8f", 0.1338, 0.153, 0.1144], ["S", "4e", 0, 0.1592, 0.25], ["S", "8f", 0.1814, 0.3107, 0.6666], ["O", "8f", 0.0376, 0.2866, 0.1516], ["O", "8f", 0.0488, 0.0257, 0.4016], ["O", "8f", 0.1458, 0.4964, 0.1062], ["O", "8f", 0.149, 0.1821, 0.7872], ["O", "8f", 0.1751, 0.1855, 0.481], ["O", "8f", 0.2488, 0.1547, 0.2079]], "relaxed_in": "r²SCAN", "before_relaxation": {"source": "a guess, made by putting other elements into another crystal's structure, and relaxing or resizing it with learned potentials", "space_group": "C2/c", "cell": {"a": 21.025, "b": 6.561, "c": 6.751, "beta": 107.38}, "sites": [["Y", "8f", 0.1329, 0.1449, 0.1312], ["S", "4e", 0, 0.1654, 0.25], ["S", "8f", 0.1831, 0.3195, 0.6776], ["O", "8f", 0.0294, 0.2888, 0.1185], ["O", "8f", 0.0549, 0.0328, 0.3747], ["O", "8f", 0.1467, 0.489, 0.1235], ["O", "8f", 0.1501, 0.1867, 0.8003], ["O", "8f", 0.1776, 0.1977, 0.4886], ["O", "8f", 0.2477, 0.1458, 0.2025]]}}, "values": {"formation_energy_eV_per_atom": -2.316, "energy_above_hull_meV_per_atom": 0, "cohesive_energy_eV_per_atom": 5.33, "band_gap_eV": 6.11, "gap_is_direct": false, "least_direct_gap_eV": 6.14, "density_g_per_cm3": 3.44, "volume_Å3_per_atom": 13.22, "magnetic_order": "none", "dimensions_of_bonding": 3, "is_polar": false, "nearest_neighbours_Å": {"S–O": 1.46, "Y–O": 2.23}, "neighbours": {"Y": "8 O at 2.23 to 2.66 Å [1 more O at 3.21 Å]", "S1 and S2": "4 O at 1.46 to 1.50 Å", "O1, O2, O3 and O6": "1 S at 1.46 to 1.48 Å and 1 Y at 2.23 to 2.32 Å", "O4": "1 S at 1.50 Å and 2 Y at 2.38 and 2.46 Å", "O5": "1 S at 1.48 Å and 2 Y at 2.37 and 2.66 Å"}, "shortest_distances_of_other_pairs_Å": {"Y–Y": 3.97}, "lowest_mixture_of_other_formulas": [{"formula": "Y2S6O21", "space_group": "P-1", "share_of_atoms": 0.682, "formation_energy_eV_per_atom": -1.872, "structure_is_by_analogy": true}, {"formula": "Y2O2(SO4)", "space_group": "C2/c", "share_of_atoms": 0.318, "formation_energy_eV_per_atom": -2.951, "structure_is_by_analogy": true}], "energy_above_that_mixture_meV_per_atom": -102}, "measured": ["Measured on Y2(SO4)3 (phase not stated): density 2.606 g/cm³.", "Measured on Y2(SO4)3 (phase not stated): density 2.61 g/cm³.", "Measured on Y2(SO4)3 (phase not stated): formation enthalpy -3952 kJ/mol (298 K).", "Measured on Y2S3O12 (Pbcn): volume 15.91 Å³/atom (diffraction)."], "notes_on_the_results": {"notes": ["Through its 8 O, Y shares edges with 2 Y and 1 S, and corners with 6 S. Through its 4 O, S1 shares corners with 4 Y. Through its 4 O, S2 shares an edge with 1 Y, and corners with 4 Y.", "The formation energy is relative to hcp Y (ferromagnetic in r²SCAN, unlike the real metal; the moments lower that metal by about 40 meV per Y atom), orthorhombic S₈ and O₂ molecules.", "Another structure of this formula, one from the Materials Project in space group Pbcn, lies 5 meV per atom below the crystal, which counts as a tie, and its volume is about 23% larger.", "The relaxed crystal is itself among the listed phases, one built by analogy with a form of Sm₂S₃O₁₂.", "No moments survive from a start with parallel spins.", "The band gap is indirect, from Γ to a point near k = (1.28, 0.07, −0.39). The least direct gap lies at a point near k = (1, 0.4, 0). Here k is in the reciprocal axes of the conventional cell."]}, "run_times": {"relaxation_and_ground_state": ["The learned potential PET-MAD, first guess at the structure, which DFT may not use (34 atoms): 17 s on 4 vCPUs (AMD EPYC).", "r²SCAN single point, 2 runs (34 atoms): 17 s (96 k-points) and 19 s (24 k-points, spin-polarised) on 16 vCPUs (Intel Xeon).", "r²SCAN relaxation (34 atoms, 24 k-points, 8 steps): 19 s on 16 vCPUs (Intel Xeon).", "r²SCAN single point with band energies, 2 runs (34 atoms, 24 k-points): 16 s (bands at 56 k-points) and 18 s (bands at 59 k-points) on 16 vCPUs (Intel Xeon).", "Together these used 25 vCPU-minutes."]}}